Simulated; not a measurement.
{"formula": "CsRb2TeF", "space_group": "P4/mmm", "property": "band gap", "method": {"name": "HSE06, without phonons or spin–orbit coupling, but for the values that name the coupling", "program": "dft", "known_error": "In our tests on 150 semiconductors to which it gave 1 to 4 eV, HSE06 missed the measured gap by 0.3 eV on average, and was up to about 1 eV too narrow in ionic ones."}, "notes": ["The change that spin–orbit coupling makes to the gap is from HSE06 made self-consistent with it.", "In our tests on 16 gaps under 4 eV, HSE06 with the coupling was 0.2 eV narrower than measured on average, and it can be 1 eV narrower in an ionic crystal."], "structure": {"cell": {"a": 5.55, "c": 5.658}, "sites": [["Cs", "1a", 0, 0, 0], ["Rb", "2e", 0, 0.5, 0.5], ["Te", "1c", 0.5, 0.5, 0], ["F", "1b", 0, 0, 0.5]], "relaxed_in": "r²SCAN+rVV10", "starting_structure": "a calculated one from the Alexandria database"}, "values": {"band_gap_eV": 2.96, "gap_type": "direct", "valence_top_at": "Γ", "conduction_bottom_at": "Γ", "least_direct_gap_eV": 2.96, "band_gap_with_spin_orbit_eV": 2.7, "least_direct_gap_with_spin_orbit_eV": 2.7}, "ground_state": {"method": "r²SCAN+rVV10", "program": "dft", "energy_above_hull_meV_per_atom": 14, "band_gap_eV": 2.64, "band_gap_with_spin_orbit_eV": 2.41, "magnetic_order": "none"}, "run_times": {"this_property": ["HSE06 single point with band energies (5 atoms, 54 k-points, bands at 2 k-points): 5 s on 16 vCPUs (AMD EPYC).", "HSE06 single point (5 atoms, 3×3×3 k-mesh): 5 s on 16 vCPUs (Intel Xeon).", "HSE06+SOC single point (5 atoms, 3×3×3 k-mesh): 13 s on 16 vCPUs (Intel Xeon).", "Together these used 6.1 vCPU-minutes."]}}